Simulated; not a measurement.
{"formula": "C2H5NaO6P2Zn", "space_group": "P2_1/c", "property": "point defect", "of": {"defect": "F on O's site", "site": ["O", "4e", 0.3802, 0.5425, 0.0753]}, "method": {"name": "DD-RSH-CAM supercell at one k-point, with the atoms held where r²SCAN+rVV10 left them after a search in PBEsol, and corrected for its size", "program": "VASP 6.6.1, with our DFT code for the band gap and the permittivities, and pydefect 0.10.1 for the correction", "known_error": "Seventeen donors' levels were 0.19 eV from measured ones on average, but the six deeper than 0.1 eV were 0.4 off and the worst 1.7."}, "notes": ["In our tests on nine oxides of Zn, Cd or main-group metals, DD-RSH-CAM's gap was always wider than the measured one, by 0.7 eV on average. So this gap may be too wide, and levels may lie nearer one edge or both than is given.", "The remaining notes are on the crystal's structure and ground state.", "The gap in r²SCAN+rVV10 is typically 20 to 30% too narrow, by our tests."], "caution": "Some of these results are doubtful; see the notes after them.", "values": {"host_band_gap_eV": 9.16, "stable_charges": [1, -1], "transition_levels": [{"charges": "+1/-1", "above_valence_band_eV": 5.64, "below_conduction_band_eV": 3.52}]}, "structure": {"cell": {"a": 5.235, "b": 16.1, "c": 9.866, "beta": 120.79}, "sites": [["Na", "4e", 0.2431, 0.1501, 0.3197], ["Zn", "4e", 0.4801, 0.6882, 0.3931], ["H", "4e", 0.0944, 0.5623, 0.5933], ["H", "4e", 0.2216, 0.6097, 0.7775], ["H", "4e", 0.2348, 0.5122, 0.9753], ["H", "4e", 0.2665, 0.1233, 0.675], ["H", "4e", 0.3825, 0.093, 0.869], ["C", "4e", 0.2525, 0.6078, 0.6759], ["C", "4e", 0.4265, 0.0842, 0.7727], ["P", "4e", 0.1563, 0.7082, 0.5811], ["P", "4e", 0.3345, 0.5231, 0.2192], ["O", "4e", 0.0152, 0.5382, 0.1723], ["O", "4e", 0.1478, 0.2355, 0.9459], ["O", "4e", 0.1476, 0.7005, 0.4231], ["O", "4e", 0.3802, 0.5425, 0.0753], ["O", "4e", 0.3987, 0.7309, 0.19], ["O", "4e", 0.4336, 0.0756, 0.1447]], "relaxed_in": "r²SCAN+rVV10", "starting_structure": "a measured one from the Crystallography Open Database"}, "ground_state": {"method": "r²SCAN+rVV10", "program": "our DFT code", "energy_above_hull_meV_per_atom": 30, "magnetic_order": "none"}, "notes_on_the_results": {"notes": ["Charges from +1 to −1 were calculated, in a supercell of 136 atoms whose images lie 9.9 Å apart. There, at one mean-value k-point, away from Γ, VASP relaxed 13 defect structures with PBEsol, and then, with r²SCAN+rVV10, the best at each charge that the defect held. A relaxation stops, often at its first step in the second functional, once it is predicted to gain under 4 meV more in the first or 8 meV in the second, and that gain is counted. One that runs out of steps may have up to 50 meV left. The size correction (after Kumagai and Oba) uses a static permittivity of 4.7 to 5.1 by axis. Of three sites it is on the one that is lowest at a charge of +1, by 0.30 and 0.55 eV in PBEsol. Its other charges were started only there, and on another site its levels may differ. Of the six sites that O has, only three were calculated.", "VASP then ran DD-RSH-CAM on three of the defect's structures and on the perfect cell, with the atoms held. Those are the states that were stable in r²SCAN or might become so, and the hybrid hasn't tested any other charge. The valence-band top is the perfect cell's highest level, moved by r²SCAN's step from its k-point to the true top, and the gap of 9.2 eV is DD-RSH-CAM's by our DFT code. DD-RSH-CAM's share of exact exchange falls from 100% at short range to 39% at long range, which is the inverse of the crystal's electronic permittivity, and is half way between at 0.4 Å.", "As the Fermi level rises through the gap, the defect's charge goes from +1 to −1. (+1/−1) lies 5.64 eV above the valence-band top and 3.52 eV below the conduction-band bottom. It takes more than one electron at once (negative U), and there the charge 0 lies 1.52 eV higher.", "Counting from the valence-band top, the study from r²SCAN+rVV10's energies, in HSE06's gap of 6.6 eV, has (+1/−1) at 3.74 eV. That puts (+1/−1) 2.84 eV below HSE06's conduction-band bottom.", "At a charge of +1, it has 1 P at 1.62 Å and 1 H at 1.85 Å, where O had 1 H at 1.01 Å and 1 P at 1.59 Å, and one H atom has moved 0.8 Å away from the defect's site. At a charge of −1, it has 1 Zn at 1.98 Å, 1 H at 2.13 Å and 1 Na at 2.15 Å, where O had 1 H at 1.01 Å (of which 1 H is now 2.64 Å away), and lies 2.4 Å off the site, and one H atom has moved 0.9 Å towards the defect's site.", "At a charge of +1, DD-RSH-CAM leaves a force of 1.5 eV/Å, net of any in the perfect cell, on an atom, so that state might gain up to some tenths of an eV by relaxing.", "At a charge of −1 it has moved so far that it is really an interstitial beside a vacancy. Only the nearest neighbours are listed, so longer bonds may be left out."]}, "run_times": {"this_property": ["Our DFT code, r²SCAN DFPT permittivity and Born charges with their ground state (68 atoms, 12 k-points, further k-points of its own for the field's response): 57 s on 16 vCPUs (Intel Xeon).", "Our DFT code, RPA@r²SCAN dielectric matrix at one q-point with its ground state (68 atoms, 2 k-points, 2,980 empty bands, 100 eV screening cutoff): 6.6 min on 16 vCPUs (AMD EPYC).", "Our DFT code, DD-RSH-CAM single point (68 atoms, 8 k-points): 2.1 min on 32 vCPUs (Intel Xeon).", "Our DFT code, r²SCAN single point, 2 runs (68 atoms): 12 s (12 k-points) and 19 s (56 k-points) on 16 vCPUs (AMD EPYC).", "Our DFT code, r²SCAN single point with band energies, 4 runs (68 atoms): from 13 s (12 k-points, bands at 10 k-points) to 31 s (30 k-points, bands at 4 k-points) on 16 vCPUs, summing to 86 s.", "Our DFT code, HSE06 single point (68 atoms, 8 k-points): 3.2 min on 32 vCPUs (Intel Xeon).", "Our DFT code, r²SCAN DFPT Γ-point phonons, permittivity and Born charges with their ground state (68 atoms, 12 k-points, further k-points of its own for the field's response): 5.5 min on 16 vCPUs (Intel Xeon).", "pydefect, finite-size charge corrections, 15 runs: 2 to 5 s each on 4 vCPUs (AMD EPYC), summing to 45 s.", "Its runs, timed or not, include those on the perfect crystal, and the semilocal search for the defect's structures."]}}